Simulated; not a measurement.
{"formula": "K2S2O7", "space_group": "C2/c", "property": "quasiparticle band gap", "method": {"name": "G₀W₀ from r²SCAN, without phonons or spin–orbit coupling", "program": "dft", "known_error": "In our tests on 11 crystals to which it gave over 7 eV, G₀W₀ from r²SCAN missed the measured band gap by 0.45 eV on average and by up to 0.9, and was too wide in all five oxides and too narrow in three of four fluorides."}, "notes": ["Excitons absorb light below this gap: by some tens of meV in a covalent semiconductor, by up to several tenths of an eV in an oxide, and by 1 to 4 eV where molecular ions or separate groups, such as NO₂⁻ or VO₄³⁻, hold them.", "The DFT code gives the quasiparticle levels, and our own scripts extrapolate them in plane waves and k-points and interpolate them onto a denser mesh of k-points.", "Coordinates of k are in the reciprocal axes of the conventional cell."], "caution": "Some of these results are doubtful; see the notes after them.", "values": {"band_gap_eV": 9.53, "gap_type": "indirect, but nearly direct", "valence_top_at": "near k = (0.37, 0.44, 0.23)", "conduction_bottom_at": "Γ", "least_direct_gap_eV": 9.58, "least_direct_gap_at": "Γ", "numerical_error_eV": 0.08, "quasiparticle_weight_at_valence_top": 0.82, "quasiparticle_weight_at_conduction_bottom": 0.87, "gap_between_the_same_states_in_r²SCAN_eV": 6.28, "gap_between_the_same_states_with_bare_exchange_eV": 16.5}, "structure": {"cell": {"a": 12.314, "b": 7.306, "c": 7.285, "beta": 93.42}, "sites": [["K", "8f", 0.147, 0.148, 0.3564], ["S", "8f", 0.1026, 0.3189, 0.8604], ["O", "4e", 0, 0.5757, 0.25], ["O", "8f", 0.057, 0.2113, 0.0046], ["O", "8f", 0.1523, 0.2054, 0.7246], ["O", "8f", 0.1682, 0.473, 0.9229]], "relaxed_in": "r²SCAN", "starting_structure": "a measured one from the Crystallography Open Database"}, "ground_state": {"method": "r²SCAN", "program": "dft", "energy_above_hull_meV_per_atom": 0, "band_gap_eV": 6.28, "magnetic_order": "none"}, "notes_on_the_results": {"notes": ["Other k-points, in another valley or along a flat band, lie so near an edge in energy that whether the gap is direct is too close to tell. Taken at face value, the valence band is 0.01 eV lower at a point near k = (0.67, 0.2, 0.33) than at a point near k = (0.37, 0.44, 0.23).", "On 18 k-points, with the screening and the empty bands cut off at 100 eV, G₀W₀'s gap is an unconverged 9.07 eV. Extrapolating the mesh, from 8 and 18 points, changes that by −0.01 eV. Extrapolating the basis, by runs with harder PAW files and cutoffs of up to 260 eV on a coarser mesh, and by a remainder that is fitted to higher cutoffs in small cells, changes it by +0.47 eV. The numerical error is about ±0.08 eV, mostly from the basis.", "Leaving out phonons usually makes so wide a gap wider than the real one, but G₀W₀ itself can fall short here, and the two errors then partly cancel: against measured gaps with the phonons' narrowing removed, G₀W₀ from r²SCAN was 0.3 eV too narrow in MgO and 0.9 in LiF."]}, "run_times": {"this_property": ["G₀W₀@r²SCAN quasiparticle energies with their ground state, 3 runs (22 atoms): from 30 s (4 k-points, 815 bands, 100 eV screening cutoff) to 64 s (2×2×2 k-mesh, 815 bands, 100 eV screening cutoff) on 4 vCPUs (Intel Xeon), summing to 2.6 min.", "G₀W₀@r²SCAN quasiparticle energies with their ground state, 2 runs (22 atoms): 28 s (4 k-points, 1,646 bands, 165 eV screening cutoff) and 41 s (18 k-points, 815 bands, 100 eV screening cutoff) on 16 vCPUs (Intel Xeon).", "G₀W₀@r²SCAN quasiparticle energies with their ground state (22 atoms, 4 k-points, 3,186 bands, 260 eV screening cutoff): 39 s on 60 vCPUs (Intel Xeon).", "r²SCAN single point with band energies (22 atoms, 36 k-points, bands at 6 k-points): 15 s on 4 vCPUs (Intel Xeon).", "Together these used 69 vCPU-minutes."]}}